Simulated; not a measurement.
{"formula": "MgHgS2", "space_group": "Pna2_1", "property": "infrared spectrum", "method": {"name": "r²SCAN, from the harmonic vibrations at Γ and the Born charges", "program": "dft", "known_error": "In our tests of r²SCAN on 200 measured infrared and Raman lines of 41 crystals, half of the frequencies were within 1.6% and nine in ten within 7%, soft ones worst, but no intensity was compared with a measurement."}, "notes": ["By symmetry, the optical modes are 12A2, seen in Raman spectra alone; and 11A1 + 11B1 + 11B2, seen in both Raman and infrared spectra.", "Only a few kinds of bond are examined in naming a mode's motion, so it may also stretch others.", "The lines are at their harmonic, transverse frequencies. Stability away from Γ wasn't calculated. Intensities are areas, averaged over directions and for a mole of the formula as it's written. A relative one has the largest as 100, and is null where symmetry forbids the line. Brackets give the direction of the field that is absorbed. Only the main shares of the kinetic energy are given.", "The values leave out spin–orbit coupling.", "The remaining notes are on the crystal's structure and ground state.", "The gap in r²SCAN is typically 20 to 30% too narrow, by our tests."], "caution": "Some of these results are doubtful; see the notes after them.", "values": {"infrared_active_lines": 33, "strongest_line_cm-1": 317, "its_intensity_km_per_mol": 226, "total_intensity_km_per_mol": 1454, "highest_polar_longitudinal_frequency_cm-1": 391, "lines": [{"frequency_cm-1": 28, "symmetry": "A1 (∥ c)", "relative_intensity": 0, "raman_active": true, "kinetic_energy": "Hg 93%"}, {"frequency_cm-1": 31, "symmetry": "A2", "relative_intensity": null, "raman_active": true, "kinetic_energy": "Hg 92%"}, {"frequency_cm-1": 32, "symmetry": "B1 (∥ a)", "relative_intensity": 0, "raman_active": true, "kinetic_energy": "Hg 86%"}, {"frequency_cm-1": 37, "symmetry": "A1 (∥ c)", "relative_intensity": 0, "raman_active": true, "kinetic_energy": "Hg 89%"}, {"frequency_cm-1": 39, "symmetry": "A2", "relative_intensity": null, "raman_active": true, "kinetic_energy": "Hg 90%"}, {"frequency_cm-1": 43, "symmetry": "B2 (∥ b)", "relative_intensity": 0, "raman_active": true, "kinetic_energy": "Hg 91%"}, {"frequency_cm-1": 52, "symmetry": "B1 (∥ a)", "relative_intensity": 0, "raman_active": true, "kinetic_energy": "Hg 86%"}, {"frequency_cm-1": 53, "symmetry": "B2 (∥ b)", "relative_intensity": 0, "raman_active": true, "kinetic_energy": "Hg 90%"}, {"frequency_cm-1": 57, "symmetry": "A2", "relative_intensity": null, "raman_active": true, "kinetic_energy": "Hg 89%"}, {"frequency_cm-1": 79, "symmetry": "B1 (∥ a)", "relative_intensity": 13, "raman_active": true, "kinetic_energy": "S 42%, Mg 33%, Hg 25%"}, {"frequency_cm-1": 86, "symmetry": "A1 (∥ c)", "relative_intensity": 12, "raman_active": true, "kinetic_energy": "S 45%, Mg 36%, Hg 20%"}, {"frequency_cm-1": 105, "symmetry": "A1 (∥ c)", "relative_intensity": 3, "raman_active": true, "kinetic_energy": "S 51%, Mg 42%"}, {"frequency_cm-1": 105, "symmetry": "B2 (∥ b)", "relative_intensity": 12, "raman_active": true, "kinetic_energy": "S 42%, Mg 32%, Hg 26%"}, {"frequency_cm-1": 114, "symmetry": "A2", "relative_intensity": null, "raman_active": true, "kinetic_energy": "S 51%, Mg 48%"}, {"frequency_cm-1": 152, "symmetry": "B1 (∥ a)", "relative_intensity": 0, "raman_active": true, "kinetic_energy": "S 52%, Mg 33%"}, {"frequency_cm-1": 153, "symmetry": "A2", "relative_intensity": null, "raman_active": true, "kinetic_energy": "S 52%, Mg 34%"}, {"frequency_cm-1": 184, "symmetry": "B2 (∥ b)", "relative_intensity": 29, "raman_active": true, "kinetic_energy": "S 60%, Mg 30%", "motion": "stretches Hg–S"}, {"frequency_cm-1": 186, "symmetry": "A1 (∥ c)", "relative_intensity": 15, "raman_active": true, "kinetic_energy": "S 57%, Mg 30%", "motion": "stretches Hg–S"}, {"frequency_cm-1": 197, "symmetry": "B1 (∥ a)", "relative_intensity": 6, "raman_active": true, "kinetic_energy": "S 64%, Mg 26%", "motion": "stretches Hg–S"}, {"frequency_cm-1": 202, "symmetry": "A2", "relative_intensity": null, "raman_active": true, "kinetic_energy": "S 69%, Mg 27%", "motion": "stretches Hg–S"}, {"frequency_cm-1": 210, "symmetry": "B2 (∥ b)", "relative_intensity": 0, "raman_active": true, "kinetic_energy": "S 53%, Mg 38%"}, {"frequency_cm-1": 224, "symmetry": "A1 (∥ c)", "relative_intensity": 2, "raman_active": true, "kinetic_energy": "S 92%", "motion": "stretches Hg–S"}, {"frequency_cm-1": 233, "symmetry": "A2", "relative_intensity": null, "raman_active": true, "kinetic_energy": "S 86%", "motion": "stretches Hg–S"}, {"frequency_cm-1": 235, "symmetry": "B1 (∥ a)", "relative_intensity": 33, "raman_active": true, "kinetic_energy": "S 90%", "motion": "stretches Hg–S"}, {"frequency_cm-1": 241, "symmetry": "A1 (∥ c)", "relative_intensity": 65, "raman_active": true, "kinetic_energy": "S 87%", "motion": "stretches Hg–S"}, {"frequency_cm-1": 243, "symmetry": "B1 (∥ a)", "relative_intensity": 52, "raman_active": true, "kinetic_energy": "S 84%", "motion": "stretches Hg–S"}, {"frequency_cm-1": 248, "symmetry": "A2", "relative_intensity": null, "raman_active": true, "kinetic_energy": "S 89%", "motion": "stretches Hg–S"}, {"frequency_cm-1": 251, "symmetry": "B2 (∥ b)", "relative_intensity": 29, "raman_active": true, "kinetic_energy": "S 86%", "motion": "stretches Hg–S"}, {"frequency_cm-1": 263, "symmetry": "B2 (∥ b)", "relative_intensity": 0, "raman_active": true, "kinetic_energy": "S 98%", "motion": "stretches Hg–S"}, {"frequency_cm-1": 267, "symmetry": "A1 (∥ c)", "relative_intensity": 0, "raman_active": true, "kinetic_energy": "S 100%", "motion": "stretches Hg–S"}, {"frequency_cm-1": 269, "symmetry": "A2", "relative_intensity": null, "raman_active": true, "kinetic_energy": "S 94%", "motion": "stretches Hg–S"}, {"frequency_cm-1": 281, "symmetry": "B2 (∥ b)", "relative_intensity": 5, "raman_active": true, "kinetic_energy": "S 95%", "motion": "stretches Mg–S"}, {"frequency_cm-1": 283, "symmetry": "B1 (∥ a)", "relative_intensity": 4, "raman_active": true, "kinetic_energy": "S 90%", "motion": "stretches Hg–S"}, {"frequency_cm-1": 310, "symmetry": "A1 (∥ c)", "relative_intensity": 62, "raman_active": true, "kinetic_energy": "Mg 65%, S 35%", "motion": "stretches Mg–S"}, {"frequency_cm-1": 317, "symmetry": "B2 (∥ b)", "relative_intensity": 100, "raman_active": true, "kinetic_energy": "Mg 61%, S 39%", "motion": "stretches Mg–S"}, {"frequency_cm-1": 327, "symmetry": "B2 (∥ b)", "relative_intensity": 0, "raman_active": true, "kinetic_energy": "Mg 60%, S 40%", "motion": "stretches Mg–S"}, {"frequency_cm-1": 331, "symmetry": "B1 (∥ a)", "relative_intensity": 0, "raman_active": true, "kinetic_energy": "Mg 56%, S 44%", "motion": "stretches Mg–S"}, {"frequency_cm-1": 335, "symmetry": "A2", "relative_intensity": null, "raman_active": true, "kinetic_energy": "Mg 59%, S 41%", "motion": "stretches Mg–S"}, {"frequency_cm-1": 338, "symmetry": "B1 (∥ a)", "relative_intensity": 1, "raman_active": true, "kinetic_energy": "Mg 59%, S 41%", "motion": "stretches Mg–S"}, {"frequency_cm-1": 340, "symmetry": "A2", "relative_intensity": null, "raman_active": true, "kinetic_energy": "Mg 54%, S 46%", "motion": "stretches Mg–S"}, {"frequency_cm-1": 346, "symmetry": "A1 (∥ c)", "relative_intensity": 52, "raman_active": true, "kinetic_energy": "Mg 51%, S 49%", "motion": "stretches Mg–S"}, {"frequency_cm-1": 348, "symmetry": "A2", "relative_intensity": null, "raman_active": true, "kinetic_energy": "Mg 52%, S 48%", "motion": "stretches Mg–S"}, {"frequency_cm-1": 349, "symmetry": "B2 (∥ b)", "relative_intensity": 35, "raman_active": true, "kinetic_energy": "S 51%, Mg 49%", "motion": "stretches Mg–S"}, {"frequency_cm-1": 349, "symmetry": "A1 (∥ c)", "relative_intensity": 12, "raman_active": true, "kinetic_energy": "Mg 52%, S 48%", "motion": "stretches Mg–S"}, {"frequency_cm-1": 353, "symmetry": "B1 (∥ a)", "relative_intensity": 96, "raman_active": true, "kinetic_energy": "Mg 50%, S 50%", "motion": "stretches Mg–S"}]}, "structure": {"cell": {"a": 7.107, "b": 8.167, "c": 6.687}, "sites": [["Mg", "4a", 0.0837, 0.1247, 0], ["Hg", "4a", 0.0874, 0.624, 0.0017], ["S", "4a", 0.0745, 0.1175, 0.3661], ["S", "4a", 0.0894, 0.6334, 0.3859]], "relaxed_in": "r²SCAN", "starting_structure": "a calculated one from the Alexandria database"}, "ground_state": {"method": "r²SCAN", "program": "dft", "energy_above_hull_meV_per_atom": 35, "magnetic_order": "none"}, "notes_on_the_results": {"notes": ["The second strongest line, at 353 cm⁻¹, is 96% as strong as the strongest, so a small error could make them change places.", "The Born charges, as means over directions and each element's atoms, are 1.96 for Mg, 2.46 for Hg and −2.21 for S."]}, "run_times": {"this_property": ["r²SCAN DFPT Γ-point phonons, permittivity and Born charges with their ground state (16 atoms, 48 k-points, 150-point k-mesh for the density and further k-points of its own for the field's response): 1.7 min on 16 vCPUs (AMD EPYC)."]}}